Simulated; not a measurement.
{"series": "Ions by the loss of X from VO2X, in the gas", "what_changes": "the ligand X", "about": "These values are gathered from the members' own records, and the series may have further members that aren't given here. A pair of members is compared in the methods that have both. The methods disagree on it if two put it in opposite orders, each by more than any stated margin, and it's otherwise too close to tell if one is within that margin. Signs are counted likewise. A percentage is null where the mean size is within the margin. Agreement between methods doesn't show that they're right.", "quantities": [{"quantity": "the threshold at 0 K of dissociative attachment, with the electron on what is lost, in eV", "methods_and_checks": ["A threshold is the least energy that an electron has to bring for the parts at rest, with no barrier or resonance calculated, and a negative one means that the step gives out energy. Single points in PySCF, in a triple-zeta basis with diffuse functions (quadruple zeta for CCSD(T)), on ωB97X-D3(BJ) structures, with a shared spin–orbit shift and, unless the value is vertical, zero-point energy. A member may never have been made. Each ion has the lowest form that any start reached. Other isomers weren't searched for, and may lie lower. Thresholds of attachment aren't checked against measurements."], "members": [{"member": "e⁻ + VO2F → VO2 + F⁻ (X = F)", "note": "ωB97M-V is 0.41 eV from CCSD(T) for this value, so the main value is unsure.", "ωB97M-V": 2.19, "PBE0-D3(BJ)": 2.27, "r²SCAN-D4": 2.58, "B2GP-PLYP-D3(BJ)": 2.75, "CCSD(T)": 2.6}, {"member": "e⁻ + VO2Cl → VO2 + Cl⁻ (X = Cl)", "note": "ωB97M-V is 0.49 eV from CCSD(T) for this value, so the main value is unsure.", "ωB97M-V": 0.53, "PBE0-D3(BJ)": 0.65, "r²SCAN-D4": 0.91, "B2GP-PLYP-D3(BJ)": 1.31, "CCSD(T)": 1.01}, {"member": "e⁻ + VO2Br → VO2 + Br⁻ (X = Br)", "note": "ωB97M-V is 0.48 eV from CCSD(T) for this value, so the main value is unsure.", "ωB97M-V": 0.16, "PBE0-D3(BJ)": 0.29, "r²SCAN-D4": 0.54, "B2GP-PLYP-D3(BJ)": 1.01, "CCSD(T)": 0.63}, {"member": "e⁻ + VO2(OH) → VO2 + OH⁻ (X = OH, hydroxo)", "note": "ωB97M-V is 0.35 eV from CCSD(T) for this value, so the main value is unsure.", "ωB97M-V": 2.76, "PBE0-D3(BJ)": 2.87, "r²SCAN-D4": 3.12, "B2GP-PLYP-D3(BJ)": 3.3, "CCSD(T)": 3.11}], "agreement": {"margin": 0.05, "all methods": {"on_each_member's_sign": {"agree": 4, "disagree": 0}, "on_each_pair's_order": {"agree": 6, "disagree": 0}}, "PBE0-D3(BJ) against ωB97M-V": {"on_each_member's_sign": {"agree": 4, "disagree": 0}, "on_each_pair's_order": {"agree": 6, "disagree": 0}, "mean_difference": 0.11, "mean_absolute_difference_as_percent_of_the_mean_size": 7.8, "mean_absolute_difference_in_changes_between_members_as_percent_of_their_mean_size": 1.7}, "r²SCAN-D4 against ωB97M-V": {"on_each_member's_sign": {"agree": 4, "disagree": 0}, "on_each_pair's_order": {"agree": 6, "disagree": 0}, "mean_difference": 0.378, "mean_absolute_difference_as_percent_of_the_mean_size": 26.8, "mean_absolute_difference_in_changes_between_members_as_percent_of_their_mean_size": 1.0}, "B2GP-PLYP-D3(BJ) against ωB97M-V": {"on_each_member's_sign": {"agree": 4, "disagree": 0}, "on_each_pair's_order": {"agree": 6, "disagree": 0}, "mean_difference": 0.682, "mean_absolute_difference_as_percent_of_the_mean_size": 48.4, "mean_absolute_difference_in_changes_between_members_as_percent_of_their_mean_size": 12.2}, "CCSD(T) against ωB97M-V": {"on_each_member's_sign": {"agree": 4, "disagree": 0}, "on_each_pair's_order": {"agree": 6, "disagree": 0}, "mean_difference": 0.428, "mean_absolute_difference_as_percent_of_the_mean_size": 30.3, "mean_absolute_difference_in_changes_between_members_as_percent_of_their_mean_size": 4.8}}}, {"quantity": "the threshold at 0 K of dissociative ionisation, in eV", "methods_and_checks": ["A threshold is the least energy that an electron has to bring for the parts at rest, with no barrier or resonance calculated, and a negative one means that the step gives out energy. Single points in PySCF, in a triple-zeta basis with diffuse functions (quadruple zeta for CCSD(T)), on ωB97X-D3(BJ) structures, with a shared spin–orbit shift and, unless the value is vertical, zero-point energy. A member may never have been made. Each ion has the lowest form that any start reached. Other isomers weren't searched for, and may lie lower. The check that follows covers only the members that are marked as within it. On 16 measured thresholds of dissociative ionisation (of halomethanes, three hydrides and three carbonyls), ωB97M-V is off by a mean of 0.25 eV (2.1%), which passes the limit of 3% that was set beforehand, as do its trends."], "members": [{"member": "e⁻ + VO2F → VO2⁺ + F + 2 e⁻ (X = F)", "ωB97M-V": 14.29, "PBE0-D3(BJ)": 14.26, "r²SCAN-D4": 14.42, "B2GP-PLYP-D3(BJ)": 13.89, "CCSD(T)": 14.22}, {"member": "e⁻ + VO2Cl → VO2⁺ + Cl + 2 e⁻ (X = Cl)", "ωB97M-V": 12.88, "PBE0-D3(BJ)": 12.94, "r²SCAN-D4": 13.03, "B2GP-PLYP-D3(BJ)": 12.6, "CCSD(T)": 12.82}, {"member": "e⁻ + VO2Br → VO2⁺ + Br + 2 e⁻ (X = Br)", "ωB97M-V": 12.15, "PBE0-D3(BJ)": 12.32, "r²SCAN-D4": 12.42, "B2GP-PLYP-D3(BJ)": 12.03, "CCSD(T)": 12.18}, {"member": "e⁻ + VO2(OH) → VO2⁺ + OH + 2 e⁻ (X = OH, hydroxo)", "ωB97M-V": 13.23, "PBE0-D3(BJ)": 13.21, "r²SCAN-D4": 13.28, "B2GP-PLYP-D3(BJ)": 12.82, "CCSD(T)": 13.17}], "agreement": {"margin": 0.05, "all methods": {"on_each_member's_sign": {"agree": 4, "disagree": 0}, "on_each_pair's_order": {"agree": 6, "disagree": 0}}, "PBE0-D3(BJ) against ωB97M-V": {"on_each_member's_sign": {"agree": 4, "disagree": 0}, "on_each_pair's_order": {"agree": 6, "disagree": 0}, "mean_difference": 0.045, "mean_absolute_difference_as_percent_of_the_mean_size": 0.5, "mean_absolute_difference_in_changes_between_members_as_percent_of_their_mean_size": 10.0}, "r²SCAN-D4 against ωB97M-V": {"on_each_member's_sign": {"agree": 4, "disagree": 0}, "on_each_pair's_order": {"agree": 6, "disagree": 0}, "mean_difference": 0.15, "mean_absolute_difference_as_percent_of_the_mean_size": 1.1, "mean_absolute_difference_in_changes_between_members_as_percent_of_their_mean_size": 10.0}, "B2GP-PLYP-D3(BJ) against ωB97M-V": {"on_each_member's_sign": {"agree": 4, "disagree": 0}, "on_each_pair's_order": {"agree": 6, "disagree": 0}, "mean_difference": -0.303, "mean_absolute_difference_as_percent_of_the_mean_size": 2.3, "mean_absolute_difference_in_changes_between_members_as_percent_of_their_mean_size": 14.6}, "CCSD(T) against ωB97M-V": {"on_each_member's_sign": {"agree": 4, "disagree": 0}, "on_each_pair's_order": {"agree": 6, "disagree": 0}, "mean_difference": -0.04, "mean_absolute_difference_as_percent_of_the_mean_size": 0.4, "mean_absolute_difference_in_changes_between_members_as_percent_of_their_mean_size": 4.4}}}, {"quantity": "the threshold at 0 K of dissociative attachment, with the electron on what remains, in eV", "methods_and_checks": ["A threshold is the least energy that an electron has to bring for the parts at rest, with no barrier or resonance calculated, and a negative one means that the step gives out energy. Single points in PySCF, in a triple-zeta basis with diffuse functions (quadruple zeta for CCSD(T)), on ωB97X-D3(BJ) structures, with a shared spin–orbit shift and, unless the value is vertical, zero-point energy. A member may never have been made. Each ion has the lowest form that any start reached. Other isomers weren't searched for, and may lie lower. Thresholds of attachment aren't checked against measurements."], "members": [{"member": "e⁻ + VO2F → VO2⁻ + F (X = F)", "note": "ωB97M-V is 0.43 eV from CCSD(T) for this value, so the main value is unsure. CCSD(T) is unsure, since its triples move it by 0.78 eV for this value.", "ωB97M-V": 3.59, "PBE0-D3(BJ)": 3.5, "r²SCAN-D4": 3.88, "B2GP-PLYP-D3(BJ)": 4.35, "CCSD(T)": 4.02}, {"member": "e⁻ + VO2Cl → VO2⁻ + Cl (X = Cl)", "note": "ωB97M-V is 0.44 eV from CCSD(T) for this value, so the main value is unsure. CCSD(T) is unsure, since its triples move it by 0.82 eV for this value.", "ωB97M-V": 2.18, "PBE0-D3(BJ)": 2.18, "r²SCAN-D4": 2.49, "B2GP-PLYP-D3(BJ)": 3.06, "CCSD(T)": 2.62}, {"member": "e⁻ + VO2Br → VO2⁻ + Br (X = Br)", "note": "ωB97M-V is 0.52 eV from CCSD(T) for this value, so the main value is unsure. CCSD(T) is unsure, since its triples move it by 0.83 eV for this value. Its own record has more doubts.", "ωB97M-V": 1.45, "PBE0-D3(BJ)": 1.56, "r²SCAN-D4": 1.88, "B2GP-PLYP-D3(BJ)": 2.48, "CCSD(T)": 1.97}, {"member": "e⁻ + VO2(OH) → VO2⁻ + OH (X = OH, hydroxo)", "note": "ωB97M-V is 0.44 eV from CCSD(T) for this value, so the main value is unsure. CCSD(T) is unsure, since its triples move it by 0.78 eV for this value.", "ωB97M-V": 2.53, "PBE0-D3(BJ)": 2.46, "r²SCAN-D4": 2.75, "B2GP-PLYP-D3(BJ)": 3.28, "CCSD(T)": 2.97}], "agreement": {"margin": 0.05, "all methods": {"on_each_member's_sign": {"agree": 4, "disagree": 0}, "on_each_pair's_order": {"agree": 6, "disagree": 0}}, "PBE0-D3(BJ) against ωB97M-V": {"on_each_member's_sign": {"agree": 4, "disagree": 0}, "on_each_pair's_order": {"agree": 6, "disagree": 0}, "mean_difference": -0.0125, "mean_absolute_difference_as_percent_of_the_mean_size": 2.8, "mean_absolute_difference_in_changes_between_members_as_percent_of_their_mean_size": 9.9}, "r²SCAN-D4 against ωB97M-V": {"on_each_member's_sign": {"agree": 4, "disagree": 0}, "on_each_pair's_order": {"agree": 6, "disagree": 0}, "mean_difference": 0.313, "mean_absolute_difference_as_percent_of_the_mean_size": 12.8, "mean_absolute_difference_in_changes_between_members_as_percent_of_their_mean_size": 9.6}, "B2GP-PLYP-D3(BJ) against ωB97M-V": {"on_each_member's_sign": {"agree": 4, "disagree": 0}, "on_each_pair's_order": {"agree": 6, "disagree": 0}, "mean_difference": 0.855, "mean_absolute_difference_as_percent_of_the_mean_size": 35.1, "mean_absolute_difference_in_changes_between_members_as_percent_of_their_mean_size": 14.2}, "CCSD(T) against ωB97M-V": {"on_each_member's_sign": {"agree": 4, "disagree": 0}, "on_each_pair's_order": {"agree": 6, "disagree": 0}, "mean_difference": 0.458, "mean_absolute_difference_as_percent_of_the_mean_size": 18.8, "mean_absolute_difference_in_changes_between_members_as_percent_of_their_mean_size": 4.0}}}]}